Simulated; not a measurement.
{"formula": "CsK4AuAs2", "space_group": "P6_3/mmc", "property": "relaxed structure and formation energy", "method": {"name": "r²SCAN+rVV10", "program": "dft"}, "notes": ["A learned potential took the relaxation's first steps, and DFT finished it. No distortion of lower symmetry was looked for, except any that an order of spins or orbitals brings, so the crystal may be unstable against one.", "The values with spin–orbit coupling rest on a further run, with no atom moved. All the others leave it out.", "The hull is built from a list of measured and predicted phases of these elements, in the same method. Most of those were relaxed by a learned potential and then loosely by DFT, which in a few left the potential's cell as it was.", "In our tests the cohesive energies of 22 transition metals missed by 0.4 eV per atom on average, and a compound carries its elements' errors in proportion.", "A label such as K1 counts that element's sites, in the structure's order.", "The formation energy is relative to bcc Cs, bcc K, fcc Au and grey As.", "Our list of phases has no other structure of this formula, so none was compared."], "caution": "Some of these results are doubtful; see the notes after them.", "values": {"formation_energy_eV_per_atom": -0.549, "energy_above_hull_meV_per_atom": 9, "cohesive_energy_eV_per_atom": 2.35, "band_gap_eV": 0.75, "gap_is_direct": false, "least_direct_gap_eV": 0.79, "density_g_per_cm3": 3.77, "volume_Å3_per_atom": 35.06, "magnetic_order": "none", "formation_energy_with_spin_orbit_eV_per_atom": -0.549, "band_gap_with_spin_orbit_eV": 0.68, "least_direct_gap_with_spin_orbit_eV": 0.68, "dimensions_of_bonding": 3, "is_polar": false, "nearest_neighbours_Å": {"Au–As": 2.5, "K–As": 3.23, "Cs–Au": 3.35}, "neighbours": {"Cs": "3 Au at 3.35 Å and 8 K (2 at 3.87 and 6 at 3.93 Å)", "K1": "3 As at 3.38 Å, 3 K at 3.82 Å, 3 Cs at 3.93 Å and 3 Au at 3.93 Å", "K2": "4 As (1 at 3.23 and 3 at 3.62 Å), 6 K (3 at 3.82 and 3 at 3.84 Å) and 1 Cs at 3.87 Å [KAs₄ tetrahedron, uneven bonds]", "Au": "2 As at 2.50 Å (180° apart) and 3 Cs at 3.35 Å", "As": "1 Au at 2.50 Å and 7 K (1 at 3.23, 3 at 3.38 and 3 at 3.62 Å) [AsAuK₇ cube]"}, "lowest_mixture_of_other_formulas": [{"formula": "K5AuAs2", "space_group": "P6_3/mmc", "share_of_atoms": 0.667, "formation_energy_eV_per_atom": -0.55, "structure_is_from": "the Materials Project"}, {"formula": "Cs3K2AuAs2", "space_group": "R-3m", "share_of_atoms": 0.333, "formation_energy_eV_per_atom": -0.574, "structure_is_by_analogy": true}], "energy_above_that_mixture_meV_per_atom": 9}, "structure": {"cell": {"a": 5.81, "c": 19.193}, "sites": [["Cs", "2c", "1/3", "2/3", 0.25], ["K", "4e", 0, 0, 0.1434], ["K", "4f", "1/3", "2/3", 0.0485], ["Au", "2d", "1/3", "2/3", 0.75], ["As", "4f", "1/3", "2/3", 0.6197]], "relaxed_in": "r²SCAN+rVV10", "before_relaxation": {"source": "a calculated one, made by putting other elements into a structure from the Materials Project or the Crystallography Open Database and relaxing it with the learned potential PET-OMat", "space_group": "P6_3/mmc", "cell": {"a": 5.946, "c": 19.487}, "sites": [["Cs", "2c", "1/3", "2/3", 0.25], ["K", "4e", 0, 0, 0.14], ["K", "4f", "1/3", "2/3", 0.0477], ["Au", "2d", "1/3", "2/3", 0.75], ["As", "4f", "1/3", "2/3", 0.6201]]}}, "notes_on_the_results": {"notes": ["No moments survive from a start with parallel spins.", "The band gap is indirect, from a point near k = (0.43, 0, 0) to Γ. The least direct gap lies at Γ. Here k is in the reciprocal axes of the conventional cell.", "At its size, the gap in r²SCAN+rVV10 is typically 20 to 40% too narrow, by our tests, and can be under half the real one."], "on_the_method": {"known_error": "On compounds with a large volume per atom in our tests, it missed measured formation enthalpies by 0.06 eV per atom and volumes by 1.7% on average. Its competing phases and elements may have used any of our builds. Put on one zero, their energies agreed within 0.13 meV per atom in nine of ten, but about one magnetic run in fifty ended in another state."}}, "run_times": {"relaxation_and_ground_state": ["The learned potential PET-MAD, first guess at the structure, which DFT may not use (16 atoms): 7 s on 4 vCPUs (AMD EPYC).", "r²SCAN+rVV10 single point, 3 runs (16 atoms): from 19 s (50 k-points) to 23 s (96 k-points) on 4 vCPUs (Intel Xeon), summing to 64 s.", "r²SCAN+rVV10 relaxation, 2 runs (16 atoms): 5 s (98 k-points, 2 steps) and 14 s (50 k-points, 6 steps) on 16 vCPUs.", "r²SCAN+rVV10 single point with band energies, 2 runs (16 atoms, 54 k-points): 8 s (bands at 13 k-points) and 16 s (bands at 45 k-points) on 16 vCPUs (Intel Xeon).", "r²SCAN+rVV10+SOC single point with band energies (16 atoms, 50 k-points, bands at 11 k-points): 19 s on 16 vCPUs (Intel Xeon).", "Together these used 21 vCPU-minutes."]}}